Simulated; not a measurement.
{"formula": "Ti2Pd2InSb", "space_group": "I-42d", "property": "band gap under pressure", "method": {"name": "r²SCAN, from cells of slightly less and more volume with the shape and atoms relaxed, at 0 K", "program": "dft", "known_error": "In our tests of r²SCAN on nine mostly stiff crystals without moments, the gap's dE/d ln V was on average 1.0 eV from the measured one and its dE/dP 7 meV per GPa, though a soft crystal's error per GPa can be many times that."}, "notes": ["The slopes leave out spin–orbit coupling, which can change them.", "The remaining notes are on the crystal's structure and ground state.", "In an intermetallic compound, boride, carbide or silicide of a transition metal, the gap in r²SCAN can be too wide as well as too narrow."], "caution": "Some of these results are doubtful; see the notes after them.", "structure": {"cell": {"a": 6.166, "c": 12.382}, "sites": [["Ti", "8c", 0, 0, 0.2454], ["Pd", "8d", 0.256, 0.25, 0.125], ["In", "4a", 0, 0, 0], ["Sb", "4b", 0, 0, 0.5]], "relaxed_in": "r²SCAN", "starting_structure": "a calculated one from the Open Quantum Materials Database"}, "values": {"gap_slope_with_pressure_meV_per_GPa": 5.3, "gap_slope_with_log_volume_eV": -0.68, "least_direct_gap_slope_with_log_volume_eV": -0.68, "hydrostatic_bulk_modulus_GPa": 128}, "ground_state": {"method": "r²SCAN", "program": "dft", "energy_above_hull_meV_per_atom": 7, "band_gap_eV": 0.55, "band_gap_with_spin_orbit_eV": 0.52, "magnetic_order": "none"}, "notes_on_the_results": {"notes": ["With 2% less and more volume (steps of 0.02 in ln V), and the shape and atoms relaxed, the pressure changes by +2.67 and −2.43 GPa, which is a bulk modulus of 128 GPa. Each 1% of volume changes a by 0.33% and c by 0.35%.", "The r²SCAN gap changes by +14 meV when squeezed and by −14 meV when stretched, so dE/d ln V is −0.68 eV and dE/dP is 5.3 meV per GPa.", "The gap stays direct, so the least direct gap has nearly the same slope.", "A slope of under 1 eV in the volume is within the method's error, so even its sign is unsure."]}, "run_times": {"this_property": ["r²SCAN relaxation in a fixed cell, 5 runs (12 atoms, 144 k-points): from 9 s (1 step) to 12 s (3 steps) on 16 vCPUs (AMD EPYC), summing to 53 s.", "r²SCAN single point with band energies, 3 runs (12 atoms, 5×5×5 k-mesh, bands at 31 k-points): 24 to 25 s each on 4 vCPUs (AMD EPYC), summing to 74 s.", "Together these used 19 vCPU-minutes."]}}